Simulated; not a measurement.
{"film": "amorphous SiOₓ with x = 1.75", "guest": "Pd", "method": "Plane-wave PAW DFT in our DFT code, at Γ, in fixed periodic cells with one added atom of the guest. Many starts were proposed by a learned potential, and r²SCAN found every structure here, with a cutoff of 330 eV, coarse grids and a held total spin. Energies are single points at those structures, with a free spin and the program's search for lower electronic states, in r²SCAN, r²SCAN+rVV10 and PBEsol at 570 eV, and in HSE06 and DD-PBE0 at 510 eV. (The cutoffs are smooth, and the program's warnings quote their upper ends, 10% higher.) Another method may prefer another site, spin or path than r²SCAN's. DD-PBE0 is PBE0 with 1/ε∞ of exact exchange, here 0.43. A full shell with a wide gap was tested for a magnetic state only in r²SCAN. There is no spin–orbit coupling, and no thermal or zero-point term. A cell's highest filled and lowest empty Kohn–Sham levels are given where they lie at the guest, shifted for its images, which can put them outside the gap.", "cells": "The film is modelled by 5 periodic cells, with no surface, which were chosen from 12 for a low energy and a wide gap. Each was built from chosen groups, with no dangling bond, by Wooten, Winer and Weaire's bond switching on our own rough springs, at a chosen 2.2 g/cm³, so its chemistry is assumed, and a deposited film has more defects. The learned potential PET-MAD-S 1.6 then relaxed each, with or without a brief anneal, and kept whichever of 30 or more local disturbances lowered it, and r²SCAN+rVV10 relaxed it to zero stress. This record uses 2 of them.", "check_against_measurements": "We found no measured energy of solution or charge level to check these against. Ten ions' bonds in silica, two silicate glasses and As₂Se₃ were a mean of 3.7% from those in X-ray absorption, and mostly too long, which missed our mark of 3%. The measured ions have compensating charges nearby, which these lack, and six are in a glass of another composition.", "known_errors": "Cells scatter by a median 0.14 eV, and in 10 trials another seed's first search moved the stablest energy by a mean of 0.15 eV (each about 6% of a typical one), and at worst by 0.65 eV. In cells four times as large, 9 energies at charge +1 moved by a mean of 0.02 eV (about 1%), 16 at +2 by 0.10 eV (2%), and 10 at higher charges by 0.25 eV (5%), and at worst by 0.53 eV. About a tenth of charged sites have a potential that is centred away from the guest, and can be further off. VASP's r²SCAN, at the same structures, differed from 21 energies of solution by a mean of 0.04 eV (1.5%). A search twice as hard found a site over 0.1 eV lower for 16 of 81 charges, and ended that much higher for 3. Real films have rarer and deeper sites, and other defects, than a few small cells do, and their density may differ.", "film_alone": {"atoms_in_a_cell": {"Si": 40, "O": 70}, "density_g_per_cm3": 2.28, "r²SCAN_permittivity_at_Γ_as_a_median_of_three_cells": {"static": 4.16, "optical": 2.35}, "gap_at_Γ_eV": {"r²SCAN": 4.88, "r²SCAN+rVV10": 4.83, "PBEsol": 4.38, "HSE06": 5.78, "DD-PBE0": 8.06}}, "definitions": "An energy of solution is that of moving one atom from its own crystal (fcc Pd, relaxed in each semilocal method on a dense mesh), or from the vacuum, to the lowest site found in a cell. Any electrons go to or from the middle of that method's gap. A real contact sets another Fermi level, and each eV higher adds the charge × 1 eV, so a negative energy needn't mean that the metal dissolves. A charge is the whole cell's, and needn't be the guest's oxidation state. Its images are corrected by Kumagai and Oba's scheme. Charges from −1 to +2 were tried. A learned potential relaxed over 100 starts in a cell, in its voids and its bonds, and at each charge r²SCAN relaxed the lowest few and some others. In cell 1 r²SCAN also started from low sites found there for Pt. In cell 2 r²SCAN also started from low sites found there for Pt. The guest replaces no atom, so a slow reaction with the film could end lower. A charge has values only if r²SCAN leaves no loose electron, hole or spin in the film in at least half of the cells, though the film's own bonds may take up or give a pair of electrons. A level under 0 or over the gap lies in a band. Two of the film's atoms count as bonded up to 0.33 Å over their covalent radii's sum, unless both are Si, Ge, B or P and they share two or more N, O or C neighbours. A bond is listed as broken or made only if their distance also changes by over 0.5 Å, and a metal's contacts with metals, Si or Ge aren't listed.", "stablest_charge_at_mid-gap": {"r²SCAN": "0", "r²SCAN+rVV10": "0", "PBEsol": "0", "HSE06": "0", "DD-PBE0": "0"}, "its_mean_energy_of_solution_eV": {"from_its_crystal": {"r²SCAN": 1.23, "r²SCAN+rVV10": 1.23, "PBEsol": 1.31}, "from_the_free_atom": {"r²SCAN": -2.86, "r²SCAN+rVV10": -3.21, "PBEsol": -3.13, "HSE06": -1.87, "DD-PBE0": -1.56}}, "references'_moments_μB": {"an_atom_of_its_crystal": {"r²SCAN": 0.4, "r²SCAN+rVV10": 0.4, "PBEsol": 0.2}}, "mean_charge_levels_over_the_valence_edge_eV": {"r²SCAN": {"+2/+1": 0.5, "+1/0": 0.66, "0/−1": 4.31}, "r²SCAN+rVV10": {"+2/+1": 0.5, "+1/0": 0.65, "0/−1": 4.28}, "PBEsol": {"+2/0": 0.45, "0/−1": 3.84}, "HSE06": {"+2/+1": 1.1, "+1/0": 1.17, "0/−1": 4.9}, "DD-PBE0": {"+2/+1": 2.31, "+1/0": 2.44, "0/−1": 6.34}}, "methods_agree_on": {"the_stablest_charge": true, "the_sign_from_its_crystal": true, "the_sign_from_the_free_atom": true}, "by_charge": {"−1": {"mean_from_its_crystal_eV": {"r²SCAN": 3.1, "r²SCAN+rVV10": 3.1, "PBEsol": 2.97}, "mean_from_the_free_atom_eV": {"r²SCAN": -0.99, "r²SCAN+rVV10": -1.34, "PBEsol": -1.47, "HSE06": 0.14, "DD-PBE0": 0.76}, "r²SCAN_lowest_sites": {"cell 1": {"from_its_crystal_eV": 3.05, "charge_correction_in_that_eV": 0.36, "film's_bonds_changed": {"broken": {"Si–Si": 1}}, "neighbours_Å": "Si 2.21, Si 2.32, Si 2.58", "cell's_moment_μB": 1.0, "guest's_Hirshfeld_moment_μB": 0.2, "highest_filled_level": {"over_the_film's_valence_edge_eV": 3.55, "share_on_the_guest": 0.22}, "lowest_empty_level": {"over_the_film's_valence_edge_eV": 4.55, "share_on_the_guest": 0.24}, "atoms_within_3.6_Å_of_the_guest_xyz": "Si 1.44 0.70 1.52; Si -0.59 2.22 -0.36; Si 1.33 -1.84 1.21; O -1.93 -1.84 0.58; O 2.41 -0.60 1.71; O -2.21 2.09 0.01; Si -0.71 -2.97 0.57; O 0.59 0.96 2.92; O 2.43 2.02 1.40; O 2.30 -2.59 0.08; O -0.35 2.92 -1.85; O -0.10 3.49 0.58"}, "cell 2": {"from_its_crystal_eV": 3.15, "charge_correction_in_that_eV": 0.36, "film's_bonds_changed": {"broken": {"Si–Si": 1}, "made": {"Si–Si": 1}}, "neighbours_Å": "Si 2.26, Si 2.35, Si 2.44, Si 2.47", "cell's_moment_μB": 1.0, "guest's_Hirshfeld_moment_μB": 0.31, "highest_filled_level": {"over_the_film's_valence_edge_eV": 3.51, "share_on_the_guest": 0.31}, "lowest_empty_level": {"over_the_film's_valence_edge_eV": 4.45, "share_on_the_guest": 0.3}, "atoms_within_3.6_Å_of_the_guest_xyz": "Si -2.14 0.64 0.33; Si -0.88 -0.65 2.07; Si 1.14 -2.04 0.71; Si -0.33 1.48 -1.94; O -2.42 -0.10 1.79; O 2.54 -1.72 -0.14; O -2.98 -0.06 -0.88; O -0.06 -0.05 3.36; O 0.43 -3.34 0.01; O -0.11 0.63 -3.36; O -2.77 2.13 0.59; O -1.23 -2.18 2.57"}}}, "0": {"mean_from_its_crystal_eV": {"r²SCAN": 1.23, "r²SCAN+rVV10": 1.23, "PBEsol": 1.31}, "mean_from_the_free_atom_eV": {"r²SCAN": -2.86, "r²SCAN+rVV10": -3.21, "PBEsol": -3.13, "HSE06": -1.87, "DD-PBE0": -1.56}, "r²SCAN_lowest_sites": {"cell 1": {"from_its_crystal_eV": 1.02, "film's_bonds_changed": {"broken": {"Si–O": 1, "Si–Si": 1}, "made": {"Si–O": 1}}, "neighbours_Å": "Si 2.22, Si 2.23, O 2.30, O 2.50", "cell's_moment_μB": 0, "highest_filled_level": {"over_the_film's_valence_edge_eV": 1.02, "share_on_the_guest": 0.45}, "lowest_empty_level": {"over_the_film's_valence_edge_eV": 4.9, "share_on_the_guest": 0.23}, "atoms_within_3.6_Å_of_the_guest_xyz": "Si 0.29 0.82 -2.04; Si -0.27 -2.09 -0.71; O -0.75 -0.76 2.04; O -0.27 2.42 0.56; O 2.26 1.74 0.58; O -0.17 -2.96 0.68; O 1.72 1.66 -2.04; Si -2.15 0.03 2.37; Si -0.28 -2.37 2.16; O -1.76 -2.37 -1.31; Si 1.18 2.79 1.18; Si -1.88 2.64 0.66; O -2.28 1.56 1.82; Si 2.88 1.47 -0.92; O -2.45 2.21 -0.79; O 0.77 -2.88 -1.68; Si -1.50 2.27 -2.14; O 0.21 0.01 -3.45"}, "cell 2": {"from_its_crystal_eV": 1.45, "film's_bonds_changed": "none", "neighbours_Å": "Si 2.25, Si 2.26, O 2.40", "cell's_moment_μB": 0, "highest_filled_level": {"over_the_film's_valence_edge_eV": 0.96, "share_on_the_guest": 0.52}, "atoms_within_3.6_Å_of_the_guest_xyz": "Si -0.73 1.35 -1.65; Si -2.16 0.33 0.55; O 1.61 -1.68 0.59; O -2.23 -0.56 1.91; O -0.48 0.41 -2.97; Si 0.55 -2.58 1.53; O 1.69 2.57 0.33; Si 0.92 2.89 -1.10; O -3.17 -0.33 -0.55; Si -1.11 -1.39 2.71; Si 3.09 -1.11 1.09; O -2.85 1.73 1.09; O 2.67 -0.23 2.34"}}}, "+1": {"mean_from_its_crystal_eV": {"r²SCAN": 3.01, "r²SCAN+rVV10": 3.0, "PBEsol": 3.08}, "mean_from_the_free_atom_eV": {"r²SCAN": -1.08, "r²SCAN+rVV10": -1.44, "PBEsol": -1.36, "HSE06": -0.16, "DD-PBE0": 0.03}, "r²SCAN_lowest_sites": {"cell 1": {"from_its_crystal_eV": 2.96, "charge_correction_in_that_eV": 0.34, "film's_bonds_changed": {"broken": {"Si–O": 1, "Si–Si": 1}, "made": {"Si–O": 1}}, "neighbours_Å": "Si 2.23, O 2.27, Si 2.27, O 2.42", "cell's_moment_μB": 1.0, "guest's_Hirshfeld_moment_μB": 0.31, "highest_filled_level": {"over_the_film's_valence_edge_eV": -0.52, "share_on_the_guest": 0.3}, "lowest_empty_level": {"over_the_film's_valence_edge_eV": 0.25, "share_on_the_guest": 0.34}, "atoms_within_3.6_Å_of_the_guest_xyz": "Si 0.50 0.74 -2.04; O -0.60 -0.79 2.04; Si -0.13 -2.17 -0.65; O -0.14 2.32 0.66; O 2.36 1.58 0.65; O 0.06 -2.95 0.75; O 1.91 1.55 -1.97; O -1.61 -2.41 -1.24; Si -2.02 -0.04 2.47; O -2.31 2.10 -0.66; Si -1.75 2.58 0.80; Si 1.33 2.68 1.27; O -2.16 1.50 1.94; Si -1.41 2.17 -2.01; Si -0.13 -2.39 2.24; O 0.97 -2.81 -1.61; O 0.39 -0.09 -3.40; Si 3.06 1.36 -0.82"}, "cell 2": {"from_its_crystal_eV": 3.07, "charge_correction_in_that_eV": 0.33, "film's_bonds_changed": {"broken": {"Si–Si": 1}}, "neighbours_Å": "Si 2.19, Si 2.29, O 2.32, Si 2.45", "cell's_moment_μB": 1.0, "guest's_Hirshfeld_moment_μB": 0.34, "highest_filled_level": {"over_the_film's_valence_edge_eV": 0.11, "share_on_the_guest": 0.31}, "lowest_empty_level": {"over_the_film's_valence_edge_eV": 1.11, "share_on_the_guest": 0.35}, "atoms_within_3.6_Å_of_the_guest_xyz": "Si -1.13 0.12 -1.88; Si 1.00 1.81 -0.99; O -1.35 -1.36 1.30; Si -2.35 -0.63 0.25; O 1.88 1.75 0.41; O -0.10 2.31 2.03; O -0.71 -0.95 -2.99; O 1.85 1.52 -2.32; O 1.65 -2.86 0.47; Si 1.52 2.28 1.93; O -3.15 0.49 1.07; O -1.97 1.34 -2.49; O 0.40 3.28 -1.16; O 2.56 -1.20 2.13"}}}, "+2": {"mean_from_its_crystal_eV": {"r²SCAN": 4.96, "r²SCAN+rVV10": 4.91, "PBEsol": 4.78}, "mean_from_the_free_atom_eV": {"r²SCAN": 0.86, "r²SCAN+rVV10": 0.47, "PBEsol": 0.34, "HSE06": 1.63, "DD-PBE0": 1.75}, "r²SCAN_lowest_sites": {"cell 1": {"from_its_crystal_eV": 5.45, "charge_correction_in_that_eV": 1.46, "film's_bonds_changed": {"broken": {"Si–Si": 2, "Si–O": 1}, "made": {"Si–O": 2}}, "neighbours_Å": "O 2.24, Si 2.25, Si 2.29, O 2.30, Si 2.48", "cell's_moment_μB": 0, "lowest_empty_level": {"over_the_film's_valence_edge_eV": 0.79, "share_on_the_guest": 0.32}, "atoms_within_3.6_Å_of_the_guest_xyz": "O 0.28 2.03 0.91; Si 1.25 -0.26 -1.85; Si 0.21 -2.22 -0.50; O -0.09 -0.91 2.11; Si -0.97 1.62 -1.61; O -1.94 1.94 -0.34; Si -1.32 2.37 1.13; O 1.58 -2.01 -1.50; O 2.72 1.03 0.88; O -1.73 1.26 2.24; Si -1.52 -0.30 2.71; O 2.55 0.66 -1.73; O 0.72 -2.98 0.81; Si 1.79 2.19 1.56; O -0.90 -3.06 -1.27; O -0.02 2.89 -1.90; Si 0.42 -2.52 2.34; O 0.75 -0.42 -3.36; O -1.70 1.03 -2.88"}, "cell 2": {"from_its_crystal_eV": 4.47, "charge_correction_in_that_eV": 1.24, "film's_bonds_changed": {"broken": {"Si–Si": 1}, "made": {"Si–O": 2}}, "neighbours_Å": "Si 2.21, Si 2.23, O 2.25", "cell's_moment_μB": 0, "highest_filled_level": {"over_the_film's_valence_edge_eV": -1.5, "share_on_the_guest": 0.67}, "lowest_empty_level": {"over_the_film's_valence_edge_eV": 2.08, "share_on_the_guest": 0.35}, "atoms_within_3.6_Å_of_the_guest_xyz": "Si -1.37 -0.49 -1.66; Si -1.96 -0.76 0.74; O 1.59 1.31 0.90; Si 1.82 2.31 -0.35; O 2.15 1.40 -1.62; O -2.74 -1.30 -0.73; O -1.75 -2.01 1.68; O -2.16 0.76 -2.29; O -0.82 -1.51 -2.75; O -0.22 1.88 2.68; O -3.03 0.22 1.40; Si 1.37 1.82 2.48; O 0.68 3.32 -0.68"}}}}, "run_times": ["the guest's starting places, by geometry alone, 2 runs: 11 to 16 s each on 4 vCPUs (AMD EPYC 9755).", "relaxations with a learned potential, and not DFT, 16 runs (111 atoms): 3 to 22 s each on one shared H100.", "relaxations at each charge, in r²SCAN at the searches' cutoff, in our DFT code, 2 runs (111 atoms): 134 to 138 s each on one H100.", "relaxations at each charge, in r²SCAN at the searches' cutoff, in our DFT code, 8 runs (111 atoms): 161 to 789 s each on 4 vCPUs (AMD EPYC 9755).", "single points in r²SCAN, then r²SCAN+rVV10, then PBEsol, with the search for lower states, in our DFT code, 10 runs (110 to 111 atoms): 52 to 458 s each on 8 vCPUs (AMD EPYC, AMD EPYC 9755).", "single points in HSE06, then DD-PBE0, with the search for lower states, in our DFT code, 2 runs (110 atoms): 16 to 18 s each on one H200.", "relaxations of the film with the guest taken out, in r²SCAN at the searches' cutoff, in our DFT code, 3 runs (110 atoms): 274 to 657 s each on 4 vCPUs (AMD EPYC 9755).", "single points in r²SCAN, with the search for lower states, in our DFT code (110 atoms): 160 s on 8 vCPUs (AMD EPYC 9755).", "single points in HSE06, then DD-PBE0, with the search for lower states, in our DFT code, 8 runs (111 atoms): 23 to 37 s each on one H100.", "the free atom in r²SCAN, in our DFT code (1 atoms): 465 s on 8 vCPUs (AMD EPYC).", "the free atom in r²SCAN+rVV10, in our DFT code (1 atoms): 400 s on 8 vCPUs (AMD EPYC).", "the free atom in PBEsol, in our DFT code (1 atoms): 123 s on 8 vCPUs (AMD EPYC).", "the free atom in HSE06, in our DFT code (1 atoms): 120 s on 8 vCPUs (AMD EPYC).", "the free atom in DD-PBE0, in our DFT code (1 atoms): 184 s on 8 vCPUs (AMD EPYC 9755).", "the guest's own crystal, relaxed in r²SCAN, in our DFT code (1 atoms): 10 s on 8 vCPUs (AMD EPYC).", "the guest's own crystal, relaxed in r²SCAN+rVV10, in our DFT code (1 atoms): 13 s on 8 vCPUs (AMD EPYC).", "the guest's own crystal, relaxed in PBEsol, in our DFT code (1 atoms): 11 s on 8 vCPUs (AMD EPYC)."]}